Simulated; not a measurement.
{"formula": "LiGeSbTe3", "space_group": "P3m1", "property": "electric field gradients and quadrupole couplings", "method": {"name": "r²SCAN+rVV10", "program": "dft", "known_error": "In our tests on 74 crystals, 83 quadrupole couplings of various elements lay typically 10% from the measured ones, and within 25% four times in five, though small ones can be far off."}, "notes": ["The gradients are for atoms at rest. Vzz is the tensor's principal value of largest size. A coupling is the size of eQVzz/h, for the isotope's tabulated quadrupole moment Q (Stone, IAEA, INDC(NDS)-0833, 2021). A site's number counts its element's sites in the structure's order.", "Spin–orbit coupling is left out, which can move the gradients at and beside Sb and Te. In our tests it moved some heavy elements' by next to nothing, and Bi's in Bi₂Se₃ by over half.", "The remaining notes are on the crystal's structure and ground state.", "Without spin–orbit coupling, a narrow gap in r²SCAN+rVV10 of a compound of Sb, Te, Hg or Tl can be too wide as well as too narrow.", "With spin–orbit coupling a gap in r²SCAN+rVV10 is usually too narrow, so it needn't be nearer the real one than the gap without."], "structure": {"cell": {"a": 4.252, "c": 10.596}, "sites": [["Li", "1a", 0, 0, 0], ["Ge", "1b", "1/3", "2/3", 0.3136], ["Sb", "1c", "2/3", "1/3", 0.6677], ["Te", "1a", 0, 0, 0.4973], ["Te", "1b", "1/3", "2/3", 0.8433], ["Te", "1c", "2/3", "1/3", 0.1713]], "relaxed_in": "r²SCAN+rVV10", "starting_structure": "a calculated one from the Materials Project"}, "values": {"sites": {"Li": {"Vzz_1e21_V_per_m2": 0.0}, "Ge": {"Vzz_1e21_V_per_m2": -0.3, "asymmetry": 0.0, "isotope": "73Ge", "quadrupole_coupling_size_MHz": 1.44, "highest_NQR_line_MHz": 0.24}, "Sb": {"Vzz_1e21_V_per_m2": 2.78, "asymmetry": 0.0, "Vzz_axis": "along c", "isotope": "121Sb", "quadrupole_coupling_size_MHz": 36.5, "highest_NQR_line_MHz": 10.9}, "Te1": {"Vzz_1e21_V_per_m2": 4.77, "asymmetry": 0.0}, "Te2": {"Vzz_1e21_V_per_m2": 6.22, "asymmetry": 0.0}, "Te3": {"Vzz_1e21_V_per_m2": -7.99, "asymmetry": 0.0}}}, "ground_state": {"method": "r²SCAN+rVV10", "program": "dft", "energy_above_hull_meV_per_atom": 34, "magnetic_order": "none"}, "notes_on_the_results": {"notes": ["By Löwdin's projections, Sb's p orbital along the axis of Vzz holds 0.88 electrons, and the two across it 0.91 each on average. These counts move charge from anions to cations, so they compare only between sites with like neighbours, and to about 0.03 electron. In our tests an imbalance of under 0.2 electron followed the gradient poorly.", "At Li, Vzz is under 0.005 in size, and is counted as zero."]}, "run_times": {"this_property": ["r²SCAN+rVV10 single point with electric field gradients (6 atoms, 243 k-points): 20 s on 4 vCPUs (Intel Xeon).", "r²SCAN+rVV10 single point (6 atoms, 243 k-points): 28 s on 4 vCPUs (Intel Xeon).", "Together these used 3.2 vCPU-minutes."]}}